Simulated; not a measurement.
{"formula": "Mn2SnSe4", "space_group": "Pnma", "property": "lattice thermal conductivity", "of": {"temperature_K": 300}, "method": {"name": "the phonons' Boltzmann equation with three-phonon, four-phonon and isotope scattering but none by spins, and wave-like tunnelling between branches, on forces from r²SCAN+rVV10", "program": "The DFT code, phono3py 4.13 and FourPhonon 1.3, with our own scripts for the force constants", "known_error": "In our test of r²SCAN near 300 K on 44 crystals that are bonded in three dimensions, it lay typically 13% above single crystals' measured values and 50% above polycrystals', and one in ten was off by a factor of 2. None of those was a metal or a magnet, or held hydrogen."}, "notes": ["The crystal is taken as perfectly ordered, and any mixing of its elements on one kind of site, as in a solid solution, would usually lower the conductivity, and greatly if their masses differ widely.", "The conductivity is a mean over directions, for the perfect lattice as it is at 0 K, whether or not that survives to this temperature.", "The force constants were fitted to the forces in 50 randomly displaced supercells, with Born charges found by perturbation theory with PBEsol+U, on the crystal as relaxed in that, with a U of 3.9 eV on Mn.", "The forces are those of the antiferromagnetic state that was calculated, at 0 K. Heat that the spins carry is left out, and so is their scattering of phonons. That scattering would lower the lattice's part, above all where the spins are disordered. In our test at 300 K, MnF₂, MnO and MnTe, and NiO and Fe₂O₃ with a U, came out at 0.7 to 1.4 times their measured conductivities, but Cr₂O₃ at 3.4 times.", "The strongest bonds set the cubic forces' share, which says little of a loosely held atom.", "The carriers' medians are weighted by the heat that each mode carries, and that of the free path needn't be the product of the other two. These medians follow whichever modes still carry the heat, so more scattering can raise them.", "Branches are counted from the lowest at each wavevector.", "The phonons' mesh has 189 wavevectors, and a listed mode's share of the heat is that of all its equivalent wavevectors together. The modes nearest Γ also stand for the longer waves that the mesh misses, so their shares, and those of the lowest frequencies, depend on the mesh.", "Tunnelling between branches is in the conductivity, and is left out of the shares of the heat and of the medians.", "An element's sites are numbered in the order in which the structure lists them.", "The heat capacity and the diffusivity too are the vibrations' alone.", "Wavevectors q are in the reciprocal axes of the conventional cell.", "The values leave out spin–orbit coupling.", "The remaining notes are on the crystal's structure and ground state.", "Without a U, the gap in r²SCAN+rVV10 of a compound with moments on an open d shell can be several times too narrow.", "r²SCAN+rVV10 can choose the wrong magnetic order, or give one to a crystal that really has none."], "values": {"conductivity_W_per_m_K": 1.2, "conductivity_by_axis_W_per_m_K": {"a": 0.86, "b": 1.3, "c": 1.6}, "isotopically_pure_conductivity_W_per_m_K": 1.3, "conductivity_in_100_nm_grains_W_per_m_K": 0.97, "conductivity_by_axis_within_one_100_nm_grain_W_per_m_K": {"a": 0.71, "b": 1.0, "c": 1.1}, "frequency_below_which_heat_is_carried_in_100_nm_grains_cm-1": {"50%": 37, "90%": 94}, "percent_of_heat_by_the_lowest_three_branches_in_100_nm_grains": 54, "lattice_thermal_diffusivity_mm2_per_s": 0.76, "isochoric_heat_capacity_MJ_per_m3_K": 1.63, "heat_carriers": {"median_free_path_nm": 22, "median_speed_km_per_s": 1.9, "median_lifetime_ps": 9.5, "percent_of_heat_capacity_that_carries_half_the_heat": 0.59}, "frequency_below_which_heat_is_carried_cm-1": {"50%": 32, "90%": 76}, "percent_of_heat_by_frequency_cm-1": {"0 to 20": 16, "20 to 40": 50, "40 to 60": 18, "60 to 80": 6, "80 to 100": 3, "100 to 120": 2, "over 120": 5}, "percent_of_heat_by_branch": {"1": 16, "2": 28, "3": 19, "4": 4, "5": 10, "6": 1, "7 to 84": 22}, "modes_that_carry_the_most_heat": [{"branch": 3, "at": "q = (0, 0, 1/9)", "equivalent_wavevectors": 2, "frequency_cm-1": 27, "speed_km_per_s": 4.6, "lifetime_ps": 45, "percent_of_heat": 8.7}, {"branch": 2, "at": "q = (0, 1/7, 1/9)", "equivalent_wavevectors": 4, "frequency_cm-1": 20, "speed_km_per_s": 2.3, "lifetime_ps": 57, "percent_of_heat": 5.4}, {"branch": 2, "at": "q = (1/3, 0, 1/9)", "equivalent_wavevectors": 4, "frequency_cm-1": 23, "speed_km_per_s": 2.2, "lifetime_ps": 36, "percent_of_heat": 4.2}, {"branch": 3, "at": "q = (0, 1/7, 0)", "equivalent_wavevectors": 2, "frequency_cm-1": 23, "speed_km_per_s": 3.6, "lifetime_ps": 26, "percent_of_heat": 3.5}, {"branch": 2, "at": "q = (1/3, 1/7, 1/9)", "equivalent_wavevectors": 8, "frequency_cm-1": 26, "speed_km_per_s": 2.1, "lifetime_ps": 17, "percent_of_heat": 3.1}, {"branch": 3, "at": "q = (0, 1/7, 1/9)", "equivalent_wavevectors": 4, "frequency_cm-1": 32, "speed_km_per_s": 3.8, "lifetime_ps": 11, "percent_of_heat": 2.8}, {"branch": 5, "at": "q = (1/3, 0, 1/9)", "equivalent_wavevectors": 4, "frequency_cm-1": 38, "speed_km_per_s": 3.5, "lifetime_ps": 9.6, "percent_of_heat": 2.7}, {"branch": 5, "at": "q = (1/3, 1/7, 0)", "equivalent_wavevectors": 4, "frequency_cm-1": 37, "speed_km_per_s": 3.2, "lifetime_ps": 8.9, "percent_of_heat": 2.1}], "heat_capacity_weighted_anharmonic_linewidth_percent_of_frequency": 3.7, "cubic_forces_at_classical_thermal_displacements_percent_of_harmonic": 20, "four_phonon_percent_of_heat_carrying_phonons_scattering": 10, "tunnelling_percent_of_conductivity": 18}, "structure": {"cell": {"a": 13.452, "b": 7.789, "c": 6.496}, "sites": [["Mn", "4a", 0, 0, 0], ["Mn", "4c", 0.2309, 0.25, 0.5009], ["Sn", "4c", 0.4116, 0.25, 0.0801], ["Se", "4c", 0.081, 0.25, 0.244], ["Se", "4c", 0.4078, 0.25, 0.694], ["Se", "8d", 0.1701, 0.0019, 0.7626]], "relaxed_in": "r²SCAN+rVV10", "starting_structure": "a calculated one from the Materials Project"}, "ground_state": {"method": "r²SCAN+rVV10", "program": "dft", "energy_above_hull_meV_per_atom": 35, "magnetic_order": "antiferromagnetic"}, "notes_on_the_results": {"notes": ["The conductivity would be 10% higher without four-phonon scattering, and unchanged in the relaxation-time approximation.", "Our own correction for the longest sound waves, which phono3py's mesh samples poorly, gives 13% of the conductivity.", "The grains' walls are taken to scatter every phonon. The conductivity in grains includes 0.23 W/(m K) of tunnelling, which was calculated again with the walls' scattering added to the modes' widths. The values by axis within one grain include tunnelling.", "Tunnelling isn't calculated again for the mean values without four-phonon scattering and with one isotope of each element, but is held at 0.23 W/(m K).", "By the fitted force constants, the lowest optical mode at Γ is 35 cm⁻¹, moving the atoms mostly along b, with 54% of its kinetic energy on Se (24% on Se1 and 18% on Se3), 24% on Mn (21% on Mn1) and 22% on Sn; and the lowest mode of the waves that double the cell, at q = (1/2, 0, 0), is 22 cm⁻¹, moving the atoms mostly along b, with 57% of its kinetic energy on Se (27% on Se3 and 16% on Se1), 22% on Sn and 21% on Mn (12% on Mn1). Under 40 cm⁻¹ the fit can be off by tens of cm⁻¹, and can hide a weak instability. A mode can be low because its atoms are heavy, so these shares needn't show which atom is held most loosely.", "A separate calculation of its harmonic spectrum, by frozen waves, found no imaginary mode at its own wavevectors."]}, "run_times": {"this_property": ["Drawing of randomly displaced supercells: 3 s on 4 vCPUs (AMD EPYC).", "r²SCAN+rVV10 single point, 54 runs (spin-polarised): from 43 s (84 atoms, 3 k-points) to 4.0 min (140 atoms, 3 k-points) on 16 vCPUs, summing to 1.7 h.", "PBEsol+U single point (28 atoms, 18 k-points, spin-polarised): 24 s on 4 vCPUs (AMD EPYC).", "PBEsol+U single point, 2 runs (28 atoms, spin-polarised): 23 s (72 k-points) and 25 s (64 k-points) on 16 vCPUs (AMD EPYC).", "PBEsol+U relaxation (28 atoms, 36 k-points, spin-polarised, 6 steps): 39 s on 16 vCPUs (AMD EPYC).", "PBEsol+U single point with band energies, 3 runs (28 atoms, 72 k-points, spin-polarised): from 33 s (bands at 10 k-points) to 1.8 min (bands at 94 k-points) on 16 vCPUs (AMD EPYC), summing to 3.5 min.", "PBEsol+U DFPT permittivity and Born charges with their ground state (28 atoms, 72 k-points, further k-points of its own for the field's response, spin-polarised): 20 min on 16 vCPUs (AMD EPYC).", "phono3py and FourPhonon, phonon Boltzmann transport with three-phonon scattering and randomly sampled four-phonon processes, after a fit of force constants to given forces (28 atoms, 189 three-phonon q-points): 6.6 min on 16 vCPUs (AMD EPYC).", "Together these used 35 vCPU-hours."]}}